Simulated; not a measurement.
{"series": "Ions by the loss of Cl from MCl3(StBu), in the gas", "what_changes": "the central atom, M", "about": "These values are gathered from the members' own records, and the series may have further members that aren't given here. A pair of members is compared in the methods that have both. The methods disagree on it if two put it in opposite orders, each by more than any stated margin, and it's otherwise too close to tell if one is within that margin. Signs are counted likewise. A percentage is null where the mean size is within the margin. Agreement between methods doesn't show that they're right.", "quantities": [{"quantity": "the threshold at 0 K of dissociative attachment, with the electron on what is lost, in eV", "methods_and_checks": ["A threshold is the least energy that an electron has to bring for the parts at rest, with no barrier or resonance calculated, and a negative one means that the step gives out energy. Single points in PySCF, in a triple-zeta basis with diffuse functions (quadruple zeta for CCSD(T)), on ωB97X-D3(BJ) structures, with a shared spin–orbit shift and, unless the value is vertical, zero-point energy. A member may never have been made. Each ion has the lowest form that any start reached. Other isomers weren't searched for, and may lie lower. Thresholds of attachment aren't checked against measurements."], "members": [{"member": "e⁻ + TiCl3(StBu) → TiCl2(StBu) + Cl⁻", "note": "TiCl2(StBu) has 1 further Ti–C contact at a bonding distance (2.47 Å).", "ωB97M-V": 0.13, "PBE0-D3(BJ)": 0.37, "r²SCAN-D4": 0.71, "B2GP-PLYP-D3(BJ)": 0.7}, {"member": "e⁻ + ZrCl3(StBu) → ZrCl2(StBu) + Cl⁻", "note": "ZrCl2(StBu) has 1 further Zr–C contact at a bonding distance (2.64 Å) and 2 further Zr–H contacts at a bonding distance (2.36, 2.37 Å).", "ωB97M-V": 1.37, "PBE0-D3(BJ)": 1.45, "r²SCAN-D4": 1.51, "B2GP-PLYP-D3(BJ)": 1.59}, {"member": "e⁻ + HfCl3(StBu) → HfCl2(StBu) + Cl⁻", "ωB97M-V": 1.73, "PBE0-D3(BJ)": 1.74, "r²SCAN-D4": 1.73, "B2GP-PLYP-D3(BJ)": 1.85}, {"member": "e⁻ + SiCl3(StBu) → SiCl2(StBu) + Cl⁻", "ωB97M-V": 1.1, "PBE0-D3(BJ)": 0.96, "r²SCAN-D4": 0.9, "B2GP-PLYP-D3(BJ)": 1.03, "CCSD(T)": 1.09}, {"member": "e⁻ + GeCl3(StBu) → GeCl2(StBu) + Cl⁻", "ωB97M-V": 0.2, "PBE0-D3(BJ)": 0.19, "r²SCAN-D4": 0.1, "B2GP-PLYP-D3(BJ)": 0.24}, {"member": "e⁻ + SnCl3(StBu) → SnCl2(StBu) + Cl⁻", "ωB97M-V": 0.04, "PBE0-D3(BJ)": 0.01, "r²SCAN-D4": -0.06, "B2GP-PLYP-D3(BJ)": 0.03}], "agreement": {"margin": 0.05, "all methods": {"on_each_member's_sign": {"agree": 5, "disagree": 0, "too_close_to_tell": 1}, "on_each_pair's_order": {"agree": 14, "disagree": 1}}, "PBE0-D3(BJ) against ωB97M-V": {"on_each_member's_sign": {"agree": 5, "disagree": 0, "too_close_to_tell": 1}, "on_each_pair's_order": {"agree": 14, "disagree": 1}, "mean_difference": 0.025, "mean_absolute_difference_as_percent_of_the_mean_size": 11.2, "mean_absolute_difference_in_changes_between_members_as_percent_of_their_mean_size": 17.2}, "r²SCAN-D4 against ωB97M-V": {"on_each_member's_sign": {"agree": 5, "disagree": 0, "too_close_to_tell": 1}, "on_each_pair's_order": {"agree": 14, "disagree": 1}, "mean_difference": 0.0533, "mean_absolute_difference_as_percent_of_the_mean_size": 24.5, "mean_absolute_difference_in_changes_between_members_as_percent_of_their_mean_size": 36.1}, "B2GP-PLYP-D3(BJ) against ωB97M-V": {"on_each_member's_sign": {"agree": 5, "disagree": 0, "too_close_to_tell": 1}, "on_each_pair's_order": {"agree": 14, "disagree": 1}, "mean_difference": 0.145, "mean_absolute_difference_as_percent_of_the_mean_size": 22.5, "mean_absolute_difference_in_changes_between_members_as_percent_of_their_mean_size": 30.4}}}, {"quantity": "the threshold at 0 K of dissociative ionisation, in eV", "methods_and_checks": ["A threshold is the least energy that an electron has to bring for the parts at rest, with no barrier or resonance calculated, and a negative one means that the step gives out energy. Single points in PySCF, in a triple-zeta basis with diffuse functions (quadruple zeta for CCSD(T)), on ωB97X-D3(BJ) structures, with a shared spin–orbit shift and, unless the value is vertical, zero-point energy. A member may never have been made. Each ion has the lowest form that any start reached. Other isomers weren't searched for, and may lie lower. The check that follows covers only the members that are marked as within it. On 16 measured thresholds of dissociative ionisation (of halomethanes, three hydrides and three carbonyls), ωB97M-V is off by a mean of 0.25 eV (2.1%), which passes the limit of 3% that was set beforehand, as do its trends."], "members": [{"member": "e⁻ + TiCl3(StBu) → TiCl2(StBu)⁺ + Cl + 2 e⁻", "ωB97M-V": 11.41, "PBE0-D3(BJ)": 11.35, "r²SCAN-D4": 11.43, "B2GP-PLYP-D3(BJ)": 11.36}, {"member": "e⁻ + ZrCl3(StBu) → ZrCl2(StBu)⁺ + Cl + 2 e⁻", "ωB97M-V": 11.58, "PBE0-D3(BJ)": 11.49, "r²SCAN-D4": 11.56, "B2GP-PLYP-D3(BJ)": 11.56}, {"member": "e⁻ + HfCl3(StBu) → HfCl2(StBu)⁺ (rearranged) + Cl + 2 e⁻", "note": "HfCl2(StBu)⁺ has 1 new Hf–C contact at a bonding distance (2.36 Å) and 2 new Hf–H contacts at a bonding distance (2.24, 2.34 Å). So this value isn't comparable with an intact ion's.", "ωB97M-V": 11.68, "PBE0-D3(BJ)": 11.59, "r²SCAN-D4": 11.66, "B2GP-PLYP-D3(BJ)": 11.66}, {"member": "e⁻ + SiCl3(StBu) → SiCl2(StBu)⁺ + Cl + 2 e⁻", "ωB97M-V": 11.44, "PBE0-D3(BJ)": 11.38, "r²SCAN-D4": 11.37, "B2GP-PLYP-D3(BJ)": 11.33, "CCSD(T)": 11.45}, {"member": "e⁻ + GeCl3(StBu) → GeCl2(StBu)⁺ + Cl + 2 e⁻", "ωB97M-V": 11.14, "PBE0-D3(BJ)": 11.06, "r²SCAN-D4": 11.07, "B2GP-PLYP-D3(BJ)": 11.05}, {"member": "e⁻ + SnCl3(StBu) → SnCl2(StBu)⁺ + Cl + 2 e⁻", "ωB97M-V": 11.2, "PBE0-D3(BJ)": 11.09, "r²SCAN-D4": 11.13, "B2GP-PLYP-D3(BJ)": 11.08}], "agreement": {"margin": 0.05, "all methods": {"on_each_member's_sign": {"agree": 6, "disagree": 0}, "on_each_pair's_order": {"agree": 13, "disagree": 0, "too_close_to_tell": 2}}, "PBE0-D3(BJ) against ωB97M-V": {"on_each_member's_sign": {"agree": 6, "disagree": 0}, "on_each_pair's_order": {"agree": 13, "disagree": 0, "too_close_to_tell": 2}, "mean_difference": -0.0817, "mean_absolute_difference_as_percent_of_the_mean_size": 0.7, "mean_absolute_difference_in_changes_between_members_as_percent_of_their_mean_size": 9.0}, "r²SCAN-D4 against ωB97M-V": {"on_each_member's_sign": {"agree": 6, "disagree": 0}, "on_each_pair's_order": {"agree": 14, "disagree": 0, "too_close_to_tell": 1}, "mean_difference": -0.0383, "mean_absolute_difference_as_percent_of_the_mean_size": 0.4, "mean_absolute_difference_in_changes_between_members_as_percent_of_their_mean_size": 16.8}, "B2GP-PLYP-D3(BJ) against ωB97M-V": {"on_each_member's_sign": {"agree": 6, "disagree": 0}, "on_each_pair's_order": {"agree": 13, "disagree": 0, "too_close_to_tell": 2}, "mean_difference": -0.0683, "mean_absolute_difference_as_percent_of_the_mean_size": 0.6, "mean_absolute_difference_in_changes_between_members_as_percent_of_their_mean_size": 20.9}}}, {"quantity": "the threshold at 0 K of dissociative attachment, with the electron on what remains, in eV", "methods_and_checks": ["A threshold is the least energy that an electron has to bring for the parts at rest, with no barrier or resonance calculated, and a negative one means that the step gives out energy. Single points in PySCF, in a triple-zeta basis with diffuse functions (quadruple zeta for CCSD(T)), on ωB97X-D3(BJ) structures, with a shared spin–orbit shift and, unless the value is vertical, zero-point energy. A member may never have been made. Each ion has the lowest form that any start reached. Other isomers weren't searched for, and may lie lower. Thresholds of attachment aren't checked against measurements."], "members": [{"member": "e⁻ + TiCl3(StBu) → TiCl2(StBu)⁻ + Cl", "note": "ωB97M-V lies 0.38 eV outside the other functionals' range for this value, so the main value is unsure. In smaller compounds of transition metals where it did so, CCSD(T) usually lay towards the others.", "ωB97M-V": 1.83, "PBE0-D3(BJ)": 2.21, "r²SCAN-D4": 2.75, "B2GP-PLYP-D3(BJ)": 2.56}, {"member": "e⁻ + ZrCl3(StBu) → ZrCl2(StBu)⁻ (rearranged) + Cl", "note": "ZrCl2(StBu)⁻ has 1 stretched or broken Zr–C bond (3.82 Å) and 2 stretched or broken Zr–H bonds (3.22, 4.14 Å). So this value isn't comparable with an intact ion's. The singlet of ZrCl2(StBu)⁻ lies too close to its triplet to be sure of its spin.", "ωB97M-V": 3.57, "PBE0-D3(BJ)": 3.55, "r²SCAN-D4": 3.61, "B2GP-PLYP-D3(BJ)": 3.77}, {"member": "e⁻ + HfCl3(StBu) → HfCl2(StBu)⁻ + Cl", "note": "The triplet of HfCl2(StBu)⁻ lies too close to its singlet to be sure of its spin. In ωB97M-V, HfCl2(StBu)⁻ is a mixture of spins (⟨S²⟩ is 0.32, against 0.00 for a pure singlet), and no energy is corrected for that.", "ωB97M-V": 4.21, "PBE0-D3(BJ)": 4.22, "r²SCAN-D4": 4.23, "B2GP-PLYP-D3(BJ)": 4.32}, {"member": "e⁻ + SiCl3(StBu) → SiCl2(StBu)⁻ + Cl", "ωB97M-V": 2.02, "PBE0-D3(BJ)": 2.06, "r²SCAN-D4": 2.12, "B2GP-PLYP-D3(BJ)": 2.04, "CCSD(T)": 2.01}, {"member": "e⁻ + GeCl3(StBu) → GeCl2(StBu)⁻ + Cl", "ωB97M-V": 0.45, "PBE0-D3(BJ)": 0.53, "r²SCAN-D4": 0.52, "B2GP-PLYP-D3(BJ)": 0.5}, {"member": "e⁻ + SnCl3(StBu) → SnCl2(StBu)⁻ + Cl", "ωB97M-V": 0.05, "PBE0-D3(BJ)": 0.08, "r²SCAN-D4": 0.08, "B2GP-PLYP-D3(BJ)": -0.04}], "agreement": {"margin": 0.05, "all methods": {"on_each_member's_sign": {"agree": 5, "disagree": 0, "too_close_to_tell": 1}, "on_each_pair's_order": {"agree": 14, "disagree": 1}}, "PBE0-D3(BJ) against ωB97M-V": {"on_each_member's_sign": {"agree": 5, "disagree": 0, "too_close_to_tell": 1}, "on_each_pair's_order": {"agree": 14, "disagree": 1}, "mean_difference": 0.0867, "mean_absolute_difference_as_percent_of_the_mean_size": 4.6, "mean_absolute_difference_in_changes_between_members_as_percent_of_their_mean_size": 7.3}, "r²SCAN-D4 against ωB97M-V": {"on_each_member's_sign": {"agree": 5, "disagree": 0, "too_close_to_tell": 1}, "on_each_pair's_order": {"agree": 14, "disagree": 1}, "mean_difference": 0.197, "mean_absolute_difference_as_percent_of_the_mean_size": 9.7, "mean_absolute_difference_in_changes_between_members_as_percent_of_their_mean_size": 15.6}, "B2GP-PLYP-D3(BJ) against ωB97M-V": {"on_each_member's_sign": {"agree": 5, "disagree": 0, "too_close_to_tell": 1}, "on_each_pair's_order": {"agree": 14, "disagree": 1}, "mean_difference": 0.17, "mean_absolute_difference_as_percent_of_the_mean_size": 9.9, "mean_absolute_difference_in_changes_between_members_as_percent_of_their_mean_size": 15.5}}}]}